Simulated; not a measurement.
{"series": "H that leaves one passivated site, to end in a nearby bond (at H107, a dangling bond on Ge, backed by two Si and one Ge) in a stack of SiO₂ on relaxed Si₀.₅Ge₀.₅(001), by the charge", "what_changes": "the charge", "about": "These values are gathered from the members' own records, and the series may have further members that aren't given here. A pair of members is compared in the methods that have both. The methods disagree on it if two put it in opposite orders, each by more than any stated margin, and it's otherwise too close to tell if one is within that margin. Signs are counted likewise. A percentage is null where the mean size is within the margin. Agreement between methods doesn't show that they're right.", "quantities": [{"quantity": "the reverse barrier, in eV", "methods_and_checks": [{"for": ["no added charge"], "about": "Plane-wave PAW DFT, with waves that fade out about a cutoff of 510 eV and end at 561, the one k-point (¼, ¼, ¼) and 0.01 eV of Gaussian smearing. A learned potential proposed each route, and r²SCAN and HSE06 each relaxed its ends and its elastic band, unless a member's note says otherwise. The other hybrids are single points on HSE06's path, and the other functionals on r²SCAN's. Each member has its own lowest route, so the partner atoms can differ, as well as what the series changes. A route has a start and an end. Each is this route's own local minimum, with the reactants or the products side by side, and their lowest form can lie well under it. Against 10 measured activation energies of H₂'s reaction with dangling bonds and of the H's loss, with zero-point terms, HSE06 was 0.35 eV off on average (16% of their size). That missed our marks, but beat predicting no change between like cases. The others' mean misses were: HISS 0.36 eV (17%), r²SCAN 0.39 eV (18%). At the Si and Ge of a channel, its barriers counted from H₂ in the gas were on average 0.33 eV too low (21%), and its energies to free an H atom 0.48 eV too high (18%). Some of the measured barriers count from H₂ dissolved in the oxide, which could move that first error by 0.1 eV (6%) either way. Those are all in Si, SiGe, SiC or SiO₂, and no other material's, passivant's or step's energy was checked."}, {"for": ["+1"], "about": "Plane-wave PAW DFT, with waves that fade out about a cutoff of 510 eV and end at 561, the one k-point (¼, ¼, ¼) and 0.01 eV of Gaussian smearing. A learned potential proposed each route, and r²SCAN and HSE06 each relaxed its ends and its elastic band, unless a member's note says otherwise. The other hybrids are single points on HSE06's path, and the other functionals on r²SCAN's. Each member has its own lowest route, so the partner atoms can differ, as well as what the series changes. A route has a start and an end. Each is this route's own local minimum, with the reactants or the products side by side, and their lowest form can lie well under it. Against 10 measured activation energies of H₂'s reaction with dangling bonds and of the H's loss, with zero-point terms, HSE06 was 0.35 eV off on average (16% of their size). That missed our marks, but beat predicting no change between like cases. The others' mean misses were: HISS 0.36 eV (17%), r²SCAN 0.39 eV (18%). At the Si and Ge of a channel, its barriers counted from H₂ in the gas were on average 0.33 eV too low (21%), and its energies to free an H atom 0.48 eV too high (18%). Some of the measured barriers count from H₂ dissolved in the oxide, which could move that first error by 0.1 eV (6%) either way. Those are all in Si, SiGe, SiC or SiO₂, and no other material's, passivant's or step's energy was checked. For SiO₂ on relaxed Si₀.₅Ge₀.₅(001), the HSE06 barrier for electrons from Si₀.₅Ge₀.₅ into amorphous SiO₂, as a mean over its interfaces, is 0.82 eV (27%) under one laboratory's measurement. "}], "members": [{"member": "no added charge", "note": "It breaks Si92–Si99 and Ge100–H213. It forms Si92–H213 and Si99–H213.", "HSE06": 0.57, "HISS": 0.68, "r²SCAN": 0.55, "RPBE": 0.42}, {"member": "+1", "note": "It breaks Si92–Si99 and Ge100–H213. It forms Si92–H213 and Si99–H213.", "HSE06": 0.5, "HISS": 0.64, "r²SCAN": 0.47}], "agreement": {"margin": 0.05, "all methods": {"on_each_member's_sign": {"agree": 2, "disagree": 0}, "on_each_pair's_order": {"agree": 0, "disagree": 0, "too_close_to_tell": 1}}, "HISS against HSE06": {"on_each_member's_sign": {"agree": 2, "disagree": 0}, "on_each_pair's_order": {"agree": 0, "disagree": 0, "too_close_to_tell": 1}, "mean_difference": 0.125, "mean_absolute_difference_as_percent_of_the_mean_size": 23.4, "mean_absolute_difference_in_changes_between_members_as_percent_of_their_mean_size": 42.9}, "r²SCAN against HSE06": {"on_each_member's_sign": {"agree": 2, "disagree": 0}, "on_each_pair's_order": {"agree": 1, "disagree": 0}, "mean_difference": -0.025, "mean_absolute_difference_as_percent_of_the_mean_size": 4.7, "mean_absolute_difference_in_changes_between_members_as_percent_of_their_mean_size": 14.3}}}, {"quantity": "the top's height over the separated reactants, with the site neutral, any molecule in the gas and any carrier at the band edge of Si₀.₅Ge₀.₅, in eV", "methods_and_checks": [{"for": ["no added charge"], "about": "Plane-wave PAW DFT, with waves that fade out about a cutoff of 510 eV and end at 561, the one k-point (¼, ¼, ¼) and 0.01 eV of Gaussian smearing. A learned potential proposed each route, and r²SCAN and HSE06 each relaxed its ends and its elastic band, unless a member's note says otherwise. The other hybrids are single points on HSE06's path, and the other functionals on r²SCAN's. Each member has its own lowest route, so the partner atoms can differ, as well as what the series changes. A route has a start and an end. Each is this route's own local minimum, with the reactants or the products side by side, and their lowest form can lie well under it. Against 10 measured activation energies of H₂'s reaction with dangling bonds and of the H's loss, with zero-point terms, HSE06 was 0.35 eV off on average (16% of their size). That missed our marks, but beat predicting no change between like cases. The others' mean misses were: HISS 0.36 eV (17%), r²SCAN 0.39 eV (18%). At the Si and Ge of a channel, its barriers counted from H₂ in the gas were on average 0.33 eV too low (21%), and its energies to free an H atom 0.48 eV too high (18%). Some of the measured barriers count from H₂ dissolved in the oxide, which could move that first error by 0.1 eV (6%) either way. Those are all in Si, SiGe, SiC or SiO₂, and no other material's, passivant's or step's energy was checked."}, {"for": ["+1"], "about": "Plane-wave PAW DFT, with waves that fade out about a cutoff of 510 eV and end at 561, the one k-point (¼, ¼, ¼) and 0.01 eV of Gaussian smearing. A learned potential proposed each route, and r²SCAN and HSE06 each relaxed its ends and its elastic band, unless a member's note says otherwise. The other hybrids are single points on HSE06's path, and the other functionals on r²SCAN's. Each member has its own lowest route, so the partner atoms can differ, as well as what the series changes. A route has a start and an end. Each is this route's own local minimum, with the reactants or the products side by side, and their lowest form can lie well under it. Against 10 measured activation energies of H₂'s reaction with dangling bonds and of the H's loss, with zero-point terms, HSE06 was 0.35 eV off on average (16% of their size). That missed our marks, but beat predicting no change between like cases. The others' mean misses were: HISS 0.36 eV (17%), r²SCAN 0.39 eV (18%). At the Si and Ge of a channel, its barriers counted from H₂ in the gas were on average 0.33 eV too low (21%), and its energies to free an H atom 0.48 eV too high (18%). Some of the measured barriers count from H₂ dissolved in the oxide, which could move that first error by 0.1 eV (6%) either way. Those are all in Si, SiGe, SiC or SiO₂, and no other material's, passivant's or step's energy was checked. For SiO₂ on relaxed Si₀.₅Ge₀.₅(001), the HSE06 barrier for electrons from Si₀.₅Ge₀.₅ into amorphous SiO₂, as a mean over its interfaces, is 0.82 eV (27%) under one laboratory's measurement. "}], "members": [{"member": "no added charge", "note": "It breaks Si92–Si99 and Ge100–H213. It forms Si92–H213 and Si99–H213.", "HSE06": 2.21, "HISS": 2.48, "r²SCAN": 2.14, "RPBE": 1.9}, {"member": "+1", "note": "It breaks Si92–Si99 and Ge100–H213. It forms Si92–H213 and Si99–H213.", "HSE06": 2.18, "HISS": 2.25, "r²SCAN": 2.31}], "agreement": {"margin": 0.05, "all methods": {"on_each_member's_sign": {"agree": 2, "disagree": 0}, "on_each_pair's_order": {"agree": 0, "disagree": 1}}, "HISS against HSE06": {"on_each_member's_sign": {"agree": 2, "disagree": 0}, "on_each_pair's_order": {"agree": 0, "disagree": 0, "too_close_to_tell": 1}, "mean_difference": 0.17, "mean_absolute_difference_as_percent_of_the_mean_size": 7.7, "mean_absolute_difference_in_changes_between_members_as_percent_of_their_mean_size": null}, "r²SCAN against HSE06": {"on_each_member's_sign": {"agree": 2, "disagree": 0}, "on_each_pair's_order": {"agree": 0, "disagree": 0, "too_close_to_tell": 1}, "mean_difference": 0.03, "mean_absolute_difference_as_percent_of_the_mean_size": 4.6, "mean_absolute_difference_in_changes_between_members_as_percent_of_their_mean_size": null}}}]}